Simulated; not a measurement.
{"formula": "RbK3(TeO3)2", "space_group": "P-3", "property": "band gap", "method": {"name": "HSE06, without phonons or spin–orbit coupling, but for the values that name the coupling", "program": "dft", "known_error": "In our tests on crystals other than halides to which it gave 4 to 6 eV, HSE06 missed 14 measured band gaps by 0.4 eV on average, nearly always too narrow, and 28 edges of absorption by as much, either way."}, "notes": ["HSE06's band edges were sought on its k-mesh, at points where the ground state's bands lie at or near their edges, and where its own levels pointed to a narrower gap. So a place that symmetry doesn't fix is usually taken from those bands, and is only rough.", "The change that spin–orbit coupling makes to the gap is from HSE06 made self-consistent with it.", "Coordinates of k are in the reciprocal axes of the conventional cell."], "values": {"band_gap_eV": 4.73, "gap_type": "indirect", "valence_top_at": "A", "conduction_bottom_at": "near k = (0.67, −0.33, 0.19)", "least_direct_gap_eV": 4.93, "least_direct_gap_at": "near k = (0.67, −0.33, 0.19)", "band_gap_with_spin_orbit_eV": 4.73, "least_direct_gap_with_spin_orbit_eV": 4.92}, "structure": {"cell": {"a": 6.36, "c": 7.241}, "sites": [["Rb", "1a", 0, 0, 0], ["K", "1b", 0, 0, 0.5], ["K", "2d", "1/3", "2/3", 0.3771], ["Te", "2d", "1/3", "2/3", 0.8433], ["O", "6g", 0.1048, 0.3838, 0.7256]], "relaxed_in": "r²SCAN", "starting_structure": "a calculated one, made by putting other elements into a structure from the Materials Project or the Crystallography Open Database and relaxing it with the learned potential PET-OMat"}, "ground_state": {"method": "r²SCAN", "program": "dft", "energy_above_hull_meV_per_atom": 6, "band_gap_eV": 3.89, "band_gap_with_spin_orbit_eV": 3.88, "magnetic_order": "none"}, "run_times": {"this_property": ["HSE06 single point with band energies, 2 runs (12 atoms, 18 k-points): 11 s (bands at 1 k-point) and 21 s (bands at 3 k-points) on 16 vCPUs (Intel Xeon).", "HSE06+SOC single point with band energies (12 atoms, 18 k-points, bands at 1 k-point): 84 s on 16 vCPUs (Intel Xeon).", "Together these used 31 vCPU-minutes."]}}